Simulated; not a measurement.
{"formula": "SrCu2S2", "space_group": "Pnma", "property": "electric field gradients and quadrupole couplings", "method": {"name": "r²SCAN", "program": "our DFT code", "known_error": "In our tests on 74 crystals, 83 quadrupole couplings of various elements lay typically 10% from the measured ones, and within 25% four times in five, though small ones can be far off."}, "notes": ["The gradients are for atoms at rest. Vzz is the tensor's principal value of largest size. A coupling is the size of eQVzz/h, for the isotope's tabulated quadrupole moment Q (Stone, IAEA, INDC(NDS)-0833, 2021). A site's number counts its element's sites in the structure's order.", "The remaining notes are on the crystal's structure and ground state.", "r²SCAN puts Cu's and Ag's filled d levels too high, so such a compound's gap is typically 0.6 to 1.1 eV too narrow, and can close."], "caution": "Some of these results are doubtful; see the notes after them.", "values": {"sites": {"Sr": {"Vzz_1e21_V_per_m2": -3.82, "asymmetry": 0.03, "isotope": "87Sr", "quadrupole_coupling_size_MHz": 28.2, "highest_NQR_line_MHz": 4.7}, "Cu1": {"Vzz_1e21_V_per_m2": 1.88, "asymmetry": 0.83, "Vzz_axis": "towards a neighbouring S", "isotope": "63Cu", "quadrupole_coupling_size_MHz": 10.0, "highest_NQR_line_MHz": 5.56}, "Cu2": {"Vzz_1e21_V_per_m2": -0.97, "asymmetry": 0.96, "Vzz_axis": "towards a neighbouring S", "isotope": "63Cu", "quadrupole_coupling_size_MHz": 5.16, "highest_NQR_line_MHz": 2.95}, "S1": {"Vzz_1e21_V_per_m2": -4.35, "asymmetry": 0.9, "isotope": "33S", "quadrupole_coupling_size_MHz": 7.31, "highest_NQR_line_MHz": 4.12}, "S2": {"Vzz_1e21_V_per_m2": 6.3, "asymmetry": 0.96, "isotope": "33S", "quadrupole_coupling_size_MHz": 10.6, "highest_NQR_line_MHz": 6.04}}}, "structure": {"cell": {"a": 9.212, "b": 3.893, "c": 10.034}, "sites": [["Sr", "4c", 0.249, 0.25, 0.1843], ["Cu", "4c", 0.0536, 0.25, 0.9005], ["Cu", "4c", 0.0757, 0.25, 0.4557], ["S", "4c", 0.3298, 0.25, 0.4692], ["S", "4c", 0.4812, 0.25, 0.8228]], "relaxed_in": "r²SCAN", "starting_structure": "a calculated one from the Open Quantum Materials Database"}, "ground_state": {"method": "r²SCAN", "program": "our DFT code", "energy_above_hull_meV_per_atom": 12, "magnetic_order": "none"}, "notes_on_the_results": {"notes": ["By Löwdin's projections, Cu1's d orbitals hold 9.81 electrons, and dxy + dx²−y² − (dxz + dyz)/2 − dz² is −0.01, with z along the axis of Vzz; Cu2's d orbitals hold 9.81 electrons, and dxy + dx²−y² − (dxz + dyz)/2 − dz² is −0.01, with z along the axis of Vzz. These counts move charge from anions to cations, so they compare only between sites with like neighbours, and to about 0.03 electron. A positive imbalance makes Vzz more positive, but uneven p orbitals, which aren't counted, often outweigh it.", "Where the asymmetry is near 1, Vzz's sign and axis say little.", "The remaining notes are on the crystal's structure and ground state.", "An estimate puts this formula's other structure higher. It rests on a stored DFT result in VASP's r²SCAN+rVV10, shifted by a fit to the scale of our DFT code's r²SCAN. Only the shift depends on a structure that a learned potential relaxed."]}, "run_times": {"this_property": ["Our DFT code, r²SCAN single point with electric field gradients (20 atoms, 108 k-points): 32 s on 4 vCPUs (AMD EPYC).", "Our DFT code, r²SCAN single point (20 atoms, 108 k-points): 59 s on 4 vCPUs (AMD EPYC).", "Together these used 6.1 vCPU-minutes."]}}